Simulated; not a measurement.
{"material": "amorphous SiO₂/largely crystalline HfO₂ with an oxide layer of 75% Pr and 25% Zr", "family": "dipole layers between amorphous silica and largely crystalline hafnia", "design": {"dopant": "Zr", "codopant": "Pr", "share": 75}, "added_cations_1e14_per_cm2": {"Pr": 5.44, "Zr": 1.81}, "method": "Learned potentials made this structure. NEP89 quenched the two films, and PET-MAD relaxed them, and then, with every mass set to 25 u, melted the middle of the stack at 5000 K, held it at 3200 K for 4.5 ps, cooled it to 1400 K in 9 ps and then to 100 K, and relaxed it. r²SCAN in our DFT code at 500 eV (PAW, Γ point, dipole correction) then relaxed it for up to 12 steps, towards 0.12 eV/Å. Atoms tagged 0 stayed where the potentials put them, and those tagged 2 moved as one body. The undoped stacks' and crystalline oxides' values were calculated beforehand in our DFT code, with the same PAW files. A threshold shift is the vacuum step of a blank, which is the same stack with a layer of HfO₂, less this stack's. The learned potential is poor for open 4f shells, so it melted La in place of Pr, and only the DFT relaxation tells the two apart. There Pr is trivalent, with its 4f electrons held in the core, so their levels are left out of the gap.", "check_against_measurements": "This method missed its check: for six elements, differences between mean shifts were 0.32 V off, where 0.25 was allowed and predicting no change gives 0.44. That supports a large change's direction, and not its size. The other quantities are unchecked. No measured shift was compared for Pr. No measured shift was compared for Zr.", "limits": "There is no silicon channel, gate metal or fixed charge, and the layer was put at the interface by hand. The potentials have no explicit long-range electrostatics. PET-MAD's energies favour large dipoles more than r²SCAN's do, so it probably exaggerates differences between layers. The slab's free faces can set its gap. The melt's height is fixed by an assumed volume for each oxide, which the added thickness mostly repeats.", "note": "This is one small glass. Its step scatters from glass to glass by 0.6 to 1.2 V, depending on the layer, so only the mean of many is a prediction. A state's shares are as our DFT code divides it among the atoms, and another division would give other shares.", "caution": "Some of these results are doubtful; see the notes after them.", "zero_of_the_shifts": "The blank only adds HfO₂ to HfO₂, which should shift nothing, yet its vacuum step lies 0.26 ± 0.05 V from that of the stack with no layer, for an unknown cause. So the zero of these shifts is unsure by about that much, and those from the blank were mostly more negative than the measured ones.", "threshold_shift_of_all_cells_V": {"mean": -0.411, "standard_error": 0.062, "cells": 128, "mean_from_the_stack_with_no_layer": -0.146}, "r2SCAN": {"vacuum_step_hafnia_less_silica_eV": -0.2, "slab_gap_eV": 3.895, "highest_filled_state_shares": {"O": 0.95, "Si": 0.0, "Hf": 0.05, "Zr": 0.0, "Pr": 0.0}, "lowest_empty_state_shares": {"O": 0.43, "Si": 0.02, "Hf": 0.13, "Zr": 0.29, "Pr": 0.12}, "threshold_shift_V": -1.629, "largest_force_left_eV_per_angstrom": 0.117, "dopants": {"Pr": {"effective_coordination_number": 5.44, "oxygen_bond_angstrom": 2.428, "share_of_its_oxygens_on_Si": 0.34, "share_of_its_oxygens_on_Hf": 0.69}, "Zr": {"effective_coordination_number": 5.14, "oxygen_bond_angstrom": 2.086, "share_of_its_oxygens_on_Si": 0.42, "share_of_its_oxygens_on_Hf": 0.58}}, "Si_O_Si_bridges": 42, "oxygens_on_one_Si": 12, "O_O_bonds": 0}, "structure_from_the_learned_potentials": {"cell_angstrom": [10.5, 10.5, 29.0], "elements": "O O Si O O Si O O O O Si Si O Si O O Si Si Si O Si O O O Si Si O O O O Si Si O O O O Si O O O O O Si O Si Si O Si O O O O Si O O O O O O O O Si O Si Si Si O O Si O O O O O Hf O O O O O O Hf Hf Hf Hf O Hf Hf O O O O O O O Hf O Hf O O O O O O Hf O Hf Hf O O Hf O Hf O O O O O Hf Hf Hf O O Hf O O O Hf O O O Hf Hf O O Hf O O O O Hf Hf O O O Zr Pr O Pr O Zr O O O O O O O O Pr O Pr Pr Pr O", "tags": "100111001101111001110010100101000110100000010100001100010110011111110101211221212111122111112222212112211222112221221111111122221112212212112222111111111111111111111", "positions_angstrom": [[9.322, 5.422, 10.888], [4.109, 6.675, 7.23], [1.584, 4.051, 7.753], [0.212, 0.537, 13.659], [8.985, 7.865, 11.262], [1.812, 4.158, 10.932], [2.352, 7.379, 5.476], [8.678, 5.124, 7.37], [4.138, 2.001, 9.804], [8.861, 3.319, 9.465], [1.629, 8.667, 6.197], [8.283, 6.451, 11.586], [1.419, 1.1, 16.093], [1.581, 9.056, 9.359], [4.405, 10.282, 13.24], [1.655, 8.47, 7.823], [7.398, 9.168, 8.286], [1.164, 1.499, 14.512], [9.217, 9.333, 10.715], [3.067, 3.401, 11.617], [3.836, 0.393, 6.055], [2.869, 3.189, 7.285], [6.808, 6.376, 10.922], [0.127, 3.354, 7.589], [2.893, 6.88, 11.328], [7.943, 5.652, 6.006], [7.91, 9.407, 5.186], [0.074, 9.48, 9.889], [6.96, 10.434, 7.366], [3.271, 7.47, 12.773], [5.672, 6.67, 7.649], [6.789, 10.482, 5.745], [5.194, 10.15, 5.505], [2.425, 10.414, 9.54], [2.599, 1.433, 13.814], [5.534, 3.272, 6.411], [9.147, 0.162, 13.66], [0.074, 8.82, 5.709], [6.182, 8.06, 8.345], [6.534, 6.389, 6.318], [7.602, 4.289, 5.134], [2.514, 9.981, 5.803], [3.943, 3.288, 6.055], [5.016, 10.058, 9.971], [9.007, 8.393, 5.912], [3.933, 0.773, 14.442], [3.984, 0.674, 7.66], [2.973, 6.073, 6.224], [8.116, 2.613, 7.036], [3.692, 1.853, 5.301], [0.402, 3.457, 11.347], [1.854, 4.315, 9.34], [9.042, 3.619, 7.884], [3.614, 4.779, 5.401], [7.008, 1.477, 5.1], [4.203, 6.346, 10.514], [8.846, 6.849, 5.359], [1.838, 5.645, 11.634], [8.417, 3.292, 12.138], [8.65, 8.45, 7.51], [5.913, 5.393, 8.617], [3.931, 0.488, 9.249], [7.236, 6.123, 17.175], [9.324, 3.791, 10.946], [4.517, 2.816, 11.133], [5.596, 5.563, 10.223], [8.288, 6.227, 13.164], [5.492, 4.098, 10.859], [7.038, 2.917, 5.87], [7.912, 9.678, 9.756], [1.665, 5.462, 6.975], [5.411, 1.986, 12.175], [0.471, 5.954, 23.893], [8.122, 0.921, 18.565], [3.404, 4.238, 19.446], [8.111, 7.695, 21.884], [5.39, 0.7, 22.079], [5.167, 0.903, 18.214], [8.155, 2.443, 23.839], [5.24, 7.732, 18.533], [0.465, 2.454, 23.898], [1.59, 9.72, 17.077], [1.015, 6.61, 16.951], [8.335, 4.367, 17.028], [5.327, 9.448, 17.229], [0.464, 9.456, 23.9], [6.863, 4.194, 23.466], [5.164, 6.016, 17.244], [1.463, 4.104, 18.954], [1.54, 4.923, 16.016], [9.476, 9.396, 20.205], [9.963, 3.06, 17.571], [8.111, 4.192, 21.881], [8.155, 9.44, 23.845], [5.39, 4.199, 22.076], [1.613, 7.705, 23.47], [0.14, 0.702, 22.082], [3.463, 0.662, 19.496], [2.861, 7.711, 21.884], [4.166, 2.472, 20.227], [9.871, 5.658, 17.859], [8.111, 0.691, 21.886], [5.39, 7.702, 22.078], [9.618, 2.37, 20.258], [5.112, 2.789, 16.835], [0.138, 7.704, 22.084], [4.275, 2.45, 22.365], [6.861, 7.695, 23.469], [6.328, 10.406, 15.782], [7.995, 4.134, 19.045], [1.611, 0.704, 23.474], [8.16, 5.939, 23.839], [9.526, 2.449, 22.368], [1.537, 0.668, 18.949], [5.714, 2.448, 23.893], [2.906, 9.456, 23.844], [5.292, 4.545, 15.818], [10.049, 6.758, 15.471], [10.01, 4.279, 19.532], [3.293, 7.728, 19.411], [1.322, 3.161, 16.885], [3.195, 2.789, 17.623], [4.061, 9.464, 20.317], [9.978, 0.532, 19.3], [2.862, 4.202, 21.88], [2.911, 5.954, 23.834], [2.909, 2.457, 23.842], [9.528, 5.948, 22.367], [6.124, 8.324, 13.364], [10.069, 10.151, 17.415], [3.942, 5.975, 20.278], [9.524, 9.451, 22.371], [6.86, 0.694, 23.471], [7.417, 9.039, 17.488], [5.718, 5.948, 23.89], [4.278, 5.951, 22.362], [9.619, 6.022, 20.338], [0.14, 4.199, 22.082], [5.233, 4.234, 18.425], [3.176, 6.115, 17.878], [1.616, 4.202, 23.468], [4.274, 9.452, 22.369], [5.713, 9.447, 23.897], [2.861, 0.708, 21.887], [1.397, 7.983, 18.541], [4.361, 8.426, 14.154], [8.285, 7.56, 19.304], [4.819, 2.001, 14.981], [6.954, 2.379, 19.873], [8.53, 4.38, 15.057], [8.074, 0.335, 16.578], [3.376, 9.53, 18.032], [5.143, 7.673, 15.9], [1.75, 8.192, 15.898], [8.135, 1.302, 14.165], [8.899, 9.537, 14.8], [8.886, 10.273, 12.042], [0.617, 2.974, 14.762], [7.154, 2.585, 16.723], [10.437, 5.123, 13.98], [3.707, 10.083, 15.57], [6.211, 10.251, 11.823], [6.886, 3.251, 13.846], [7.797, 7.509, 15.132], [2.121, 7.921, 10.37]]}, "structure_after_r2SCAN": {"cell_angstrom": [10.5, 10.5, 29.0], "elements": "O O Si O O Si O O O O Si Si O Si O O Si Si Si O Si O O O Si Si O O O O Si Si O O O O Si O O O O O Si O Si Si O Si O O O O Si O O O O O O O O Si O Si Si Si O O Si O O O O O Hf O O O O O O Hf Hf Hf Hf O Hf Hf O O O O O O O Hf O Hf O O O O O O Hf O Hf Hf O O Hf O Hf O O O O O Hf Hf Hf O O Hf O O O Hf O O O Hf Hf O O Hf O O O O Hf Hf O O O Zr Pr O Pr O Zr O O O O O O O O Pr O Pr Pr Pr O", "tags": "100111001101111001110010100101000110100000010100001100010110011111110101211221212111122111112222212112211222112221221111111122221112212212112222111111111111111111111", "positions_angstrom": [[9.297, 5.254, 10.844], [4.109, 6.675, 7.23], [1.584, 4.051, 7.753], [0.176, 0.28, 13.554], [9.021, 7.691, 10.771], [1.767, 4.057, 10.923], [2.352, 7.379, 5.476], [8.678, 5.124, 7.37], [4.127, 1.953, 9.785], [8.836, 3.201, 9.435], [1.629, 8.667, 6.197], [8.323, 6.399, 11.434], [1.348, 0.934, 15.938], [1.592, 9.024, 9.364], [4.353, 10.175, 13.043], [1.655, 8.47, 7.823], [7.398, 9.168, 8.286], [1.074, 1.332, 14.362], [9.227, 9.243, 10.597], [3.04, 3.326, 11.6], [3.836, 0.393, 6.055], [2.869, 3.189, 7.285], [6.782, 6.288, 10.935], [0.127, 3.354, 7.589], [2.82, 6.774, 11.277], [7.943, 5.652, 6.006], [7.91, 9.407, 5.186], [0.107, 9.541, 9.857], [6.96, 10.434, 7.366], [3.22, 7.36, 12.709], [5.672, 6.67, 7.649], [6.789, 10.482, 5.745], [5.194, 10.15, 5.505], [2.504, 10.323, 9.578], [2.504, 1.316, 13.644], [5.534, 3.272, 6.411], [9.12, -0.108, 13.618], [0.074, 8.82, 5.709], [6.182, 8.06, 8.345], [6.534, 6.389, 6.318], [7.602, 4.289, 5.134], [2.514, 9.981, 5.803], [3.943, 3.288, 6.055], [5.121, 10.035, 9.885], [9.007, 8.393, 5.912], [3.822, 0.611, 14.26], [3.984, 0.674, 7.66], [2.973, 6.073, 6.224], [8.116, 2.613, 7.036], [3.692, 1.853, 5.301], [0.373, 3.317, 11.317], [1.842, 4.28, 9.339], [9.042, 3.619, 7.884], [3.614, 4.779, 5.401], [7.008, 1.477, 5.1], [4.145, 6.269, 10.466], [8.846, 6.849, 5.359], [1.763, 5.546, 11.619], [8.376, 3.142, 12.134], [8.65, 8.45, 7.51], [5.913, 5.393, 8.617], [3.976, 0.436, 9.244], [7.1, 5.961, 17.097], [9.277, 3.633, 10.939], [4.496, 2.76, 11.115], [5.563, 5.511, 10.217], [8.481, 6.399, 13.011], [5.455, 4.039, 10.821], [7.038, 2.917, 5.87], [7.922, 9.738, 9.717], [1.665, 5.462, 6.975], [5.398, 1.92, 12.142], [0.255, 5.76, 23.696], [7.942, 0.764, 18.392], [3.23, 4.048, 19.25], [7.895, 7.502, 21.687], [5.175, 0.506, 21.882], [5.059, 0.774, 18.029], [7.94, 2.25, 23.642], [5.115, 7.537, 18.383], [0.25, 2.26, 23.701], [1.431, 9.538, 16.925], [0.887, 6.415, 16.823], [8.194, 4.174, 16.877], [5.212, 9.245, 17.056], [0.248, 9.263, 23.703], [6.648, 4.001, 23.269], [5.043, 5.805, 17.052], [1.285, 3.909, 18.783], [1.394, 4.737, 15.828], [9.224, 9.196, 20.008], [9.793, 2.828, 17.364], [7.895, 3.999, 21.684], [7.94, 9.246, 23.648], [5.174, 4.006, 21.879], [1.397, 7.512, 23.274], [-0.075, 0.508, 21.885], [3.286, 0.475, 19.312], [2.645, 7.517, 21.687], [3.999, 2.28, 20.036], [9.749, 5.38, 17.668], [7.895, 0.498, 21.689], [5.174, 7.509, 21.881], [9.42, 2.176, 20.078], [4.975, 2.565, 16.728], [-0.077, 7.511, 21.887], [4.059, 2.257, 22.168], [6.646, 7.502, 23.272], [6.215, 10.141, 15.575], [7.81, 3.907, 18.85], [1.395, 0.511, 23.277], [7.944, 5.746, 23.642], [9.311, 2.255, 22.171], [1.361, 0.468, 18.82], [5.498, 2.254, 23.696], [2.691, 9.262, 23.647], [5.227, 4.339, 15.656], [9.953, 6.626, 15.393], [9.822, 4.094, 19.37], [3.153, 7.538, 19.239], [1.153, 2.982, 16.716], [3.042, 2.621, 17.449], [3.906, 9.278, 20.126], [9.784, 0.333, 19.134], [2.646, 4.009, 21.683], [2.696, 5.761, 23.637], [2.693, 2.264, 23.645], [9.313, 5.755, 22.17], [6.16, 8.251, 13.197], [9.916, 10.027, 17.247], [3.778, 5.78, 20.09], [9.309, 9.258, 22.174], [6.644, 0.501, 23.274], [7.265, 8.871, 17.373], [5.502, 5.755, 23.693], [4.063, 5.758, 22.165], [9.359, 5.834, 20.135], [-0.075, 4.006, 21.885], [5.092, 4.03, 18.259], [3.049, 5.915, 17.697], [1.4, 4.008, 23.272], [4.058, 9.258, 22.172], [5.498, 9.254, 23.7], [2.646, 0.515, 21.69], [1.283, 7.808, 18.394], [4.396, 8.324, 13.978], [7.872, 7.39, 19.216], [4.707, 1.811, 14.863], [6.776, 2.155, 19.758], [8.275, 4.462, 14.892], [7.947, 0.159, 16.42], [3.255, 9.398, 17.836], [5.059, 7.48, 15.737], [1.604, 8.013, 15.785], [8.098, 1.05, 14.07], [8.855, 9.31, 14.77], [8.835, 9.975, 12.022], [0.434, 2.773, 14.593], [7.049, 2.366, 16.412], [10.311, 4.983, 13.871], [3.598, 9.892, 15.348], [6.268, 10.221, 11.774], [6.789, 2.976, 13.894], [7.727, 7.294, 15.05], [2.031, 7.816, 10.336]]}, "notes_on_the_results": {"known_limit": "Where our DFT code holds a lanthanide's 4f shell in the core, it uses pslibrary's PAW files with an added f projector. That projector was set by agreement with VASP, so a repeat in VASP isn't wholly independent. "}, "run_times": ["melt and quench of 2 cells with the learned potential PET-MAD, 64 runs (165 atoms): 2,134 to 5,197 s each on 4 vCPUs (AMD EPYC, Intel Xeon).", "r²SCAN relaxation in our DFT code, 128 runs (165 atoms): 143 to 984 s each on 16 vCPUs (AMD EPYC, Intel Xeon).", "HSE06 single point in our DFT code, 4 runs (165 atoms): 661 to 1,002 s each on 16 vCPUs (AMD EPYC, Intel Xeon)."]}